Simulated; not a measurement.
{"formula": "Gd2YN3", "space_group": "P-3m1", "property": "relaxed structure and formation energy", "method": {"name": "r²SCAN", "program": "dft", "known_error": "On compounds other than oxides and halides in our tests, it missed measured formation enthalpies by 0.06 eV per atom and volumes by 1.6% on average. Its competing phases and elements may have used any of our builds. Put on one zero, their energies agreed within 0.13 meV per atom in nine of ten, but about one magnetic run in fifty ended in another state."}, "notes": ["A learned potential took the relaxation's first steps, and DFT finished it. No distortion of lower symmetry was looked for, except any that an order of spins or orbitals brings, so the crystal may be unstable against one.", "The hull is built from a list of measured and predicted phases of these elements, in the same method. Most of those were relaxed by a learned potential and then loosely by DFT, which in a few left the potential's cell as it was.", "In our tests the cohesive energies of 22 transition metals missed by 0.4 eV per atom on average, and a compound carries its elements' errors in proportion.", "A label such as N1 counts that element's sites, in the structure's order.", "The formation energy is relative to ferromagnetic hcp Gd, hcp Y (ferromagnetic in r²SCAN, unlike the real metal; the moments lower that metal by about 40 meV per Y atom) and N₂ molecules.", "Our list of phases has no other structure of this formula, so none was compared.", "r²SCAN can choose the wrong magnetic order in a metal."], "caution": "Some of these results are doubtful; see the notes after them.", "values": {"formation_energy_eV_per_atom": -1.836, "energy_above_hull_meV_per_atom": 3, "cohesive_energy_eV_per_atom": 6.26, "band_gap_eV": 0.0, "states_at_fermi_level_per_eV_per_atom": 0.016, "unenhanced_sommerfeld_coefficient_mJ_per_K2_per_mol_of_atoms": 0.04, "density_g_per_cm3": 8.14, "volume_Å3_per_atom": 15.15, "magnetic_order": "ferromagnetic", "kind_of_order_is_decided_in_this_method": false, "net_moment_μB_per_formula_unit": 14.0, "dimensions_of_bonding": 3, "is_polar": false, "nearest_neighbours_Å": {"Y–N": 2.46, "Gd–N": 2.48}, "neighbours": {"Gd": "6 N at 2.48 Å, 3 Y at 3.49 Å and 9 Gd (6 at 3.50 and 3 at 3.52 Å) [GdN₆ octahedron]", "Y": "6 N at 2.46 Å, 6 Gd at 3.49 Å and 6 Y at 3.50 Å [YN₆ octahedron]", "N1": "6 Gd at 2.48 Å", "N2": "3 Y at 2.46 Å and 3 Gd at 2.48 Å"}, "lowest_mixture_of_other_formulas": [{"formula": "GdN", "space_group": "Fm-3m", "share_of_atoms": 0.667, "formation_energy_eV_per_atom": -1.779, "structure_is_from": "the Materials Project"}, {"formula": "YN", "space_group": "Fm-3m", "share_of_atoms": 0.333, "formation_energy_eV_per_atom": -1.959, "structure_is_from": "the Materials Project"}], "energy_above_that_mixture_meV_per_atom": 3}, "structure": {"cell": {"a": 3.499, "c": 8.574}, "sites": [["Gd", "2d", "1/3", "2/3", 0.3319], ["Y", "1a", 0, 0, 0], ["N", "1b", 0, 0, 0.5], ["N", "2d", "1/3", "2/3", 0.8361]], "relaxed_in": "r²SCAN", "before_relaxation": {"source": "a calculated one from the Open Quantum Materials Database", "space_group": "P-3m1", "cell": {"a": 3.492, "c": 8.549}, "sites": [["Gd", "2d", "1/3", "2/3", 0.3321], ["Y", "1a", 0, 0, 0], ["N", "1b", 0, 0, 0.5], ["N", "2d", "1/3", "2/3", 0.8352]]}}, "notes_on_the_results": {"notes": ["The states at the Fermi level are averaged over about 0.1 eV. The mesh of k-points doesn't resolve so few, so they and the Sommerfeld coefficient are only rough.", "Through its 6 N, Gd shares edges with 9 Gd and 3 Y, and corners with 3 Gd (Gd–N–Gd 180°) and 3 Y. Through its 6 N, Y shares edges with 6 Gd and 6 Y, and corners with 6 Gd.", "The relaxed crystal is itself among the listed phases, one from OQMD.", "The magnetic order is undecided, since the lowest states are too close to rank with confidence.", "The gap depends on the order: in r²SCAN and on the same k-points, another state, with opposed spins and no net moment, has a gap of 0.27 eV.", "It has no gap, as the valence and conduction bands overlap, by at least 0.19 eV.", "Its bands, in r²SCAN, touch or overlap only slightly, and that functional can close a real gap."]}, "run_times": {"relaxation_and_ground_state": ["The learned potential PET-OMat, first guess at the structure, which DFT may not use (6 atoms): 8 s on 4 vCPUs (Intel Xeon).", "r²SCAN single point, 8 runs (spin-polarised): from 8 s (6 atoms, 605 k-points, light settings) to 13 s (6 atoms, 1,152 k-points) on 4 vCPUs (AMD EPYC), summing to 85 s.", "r²SCAN single point, 6 runs (spin-polarised): from 10 s (12 atoms, 288 k-points, light settings) to 32 s (24 atoms, 144 k-points, light settings) on 16 vCPUs (AMD EPYC), summing to 1.7 min.", "r²SCAN relaxation (6 atoms, 540 k-points, spin-polarised, 6 steps): 11 s on 16 vCPUs (AMD EPYC).", "r²SCAN single point with band energies, 3 runs (6 atoms, 1,152 k-points, spin-polarised): from 9 s (bands at 316 k-points) to 16 s (bands at 423 k-points) on 16 vCPUs (AMD EPYC), summing to 40 s.", "r²SCAN single point with band energies (6 atoms, 1,152 k-points, bands at 8 k-points, spin-polarised): 12 s on 4 vCPUs (AMD EPYC).", "Together these used 47 vCPU-minutes."]}}